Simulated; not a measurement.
{"formula": "V3Si", "space_group": "Pm-3n", "property": "the elastic constants, and the bulk, shear and Young's moduli", "method": {"name": "small strains, starting from the crystal as relaxed in RPBE", "program": "our DFT code", "run_in": "RPBE", "as_run": ["Our DFT code strained the relaxed crystal, in RPBE."], "in_general": "The cell is strained slightly along each independent direction, its atoms are relaxed, and the elastic constants are read from the stresses, in the ground state's own method and magnetic order. The moduli are Hill's means for a dense polycrystal at 0 K. They say how a perfect crystal gives at first, and nothing of when it yields or breaks. Our DFT code, VASP or ABINIT gives the forces and stresses, and our own scripts fit the constants to them. Outside our DFT code they also relax the atoms, and they correct VASP's stress for its cutoff."}, "notes": ["Our DFT code strained the relaxed crystal, in RPBE."], "structure": {"cell": {"a": 4.734}, "sites": [["V", "6c", 0.25, 0, 0.5], ["Si", "2a", 0, 0, 0]], "relaxed_in": "RPBE", "starting_structure": "a measured one from the Crystallography Open Database"}, "values": {"bulk_modulus_in_GPa": 186, "shear_modulus_in_GPa": 51, "Young's_modulus_in_GPa": 141}, "notes_on_the_results": {"notes": ["Elastic constants in GPa (atoms relaxed under strains of about 2%): C₁₁ = 234, C₁₂ = 162, C₄₄ = 64.6.", "A polycrystal, by Hill's mean: bulk modulus 186 GPa, shear modulus 51.2 GPa, Young's modulus 141 GPa, Poisson's ratio 0.37."]}, "run_times": {"this_calculation": ["Our DFT code, RPBE relaxation in a fixed cell for the elastic constants, 2 runs (8 atoms, 14×14×14 k-mesh): 32 s (6 steps) and 40 s (7 steps) on 16 vCPUs (AMD EPYC)."]}}